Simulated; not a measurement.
{"formula": "Ba4Sr4Cu7CoO24", "space_group": "Cm", "property": "band gap", "method": {"name": "HSE06, without phonons or spin–orbit coupling", "program": "dft", "known_error": "In our tests HSE06 gave no result for about one crystal in 500."}, "notes": ["The remaining notes are on the crystal's structure and ground state.", "Without a U, r²SCAN can turn an insulating oxide or halide with moments into a metal.", "r²SCAN can give a metal moments that are too large, or that the real one lacks, and can choose the wrong order."], "caution": "The crystal's structure or ground state is in some doubt; see the notes after the results.", "structure": {"cell": {"a": 19.106, "b": 10.988, "c": 10.998, "beta": 125.11}, "sites": [["Ba", "2a", 0, 0, 0], ["Ba", "2a", 0.2503, 0, 0.7468], ["Ba", "2a", 0.5032, 0, 0.5003], ["Ba", "2a", 0.751, 0, 0.2459], ["Ba", "4b", 0.0035, 0.2508, 0.2511], ["Ba", "4b", 0.4998, 0.2489, 0.749], ["Sr", "2a", 0.0019, 0, 0.4959], ["Sr", "2a", 0.2499, 0, 0.2498], ["Sr", "2a", 0.5032, 0, 0.001], ["Sr", "2a", 0.7515, 0, 0.7535], ["Sr", "4b", 0.2497, 0.2536, 0.9972], ["Sr", "4b", 0.2509, 0.2462, 0.5008], ["Cu", "2a", 0.1267, 0, 0.3745], ["Cu", "2a", 0.1284, 0, 0.8763], ["Cu", "2a", 0.3761, 0, 0.6239], ["Cu", "2a", 0.6263, 0, 0.8743], ["Cu", "2a", 0.6293, 0, 0.3774], ["Cu", "2a", 0.8762, 0, 0.1248], ["Cu", "4b", 0.127, 0.2496, 0.6258], ["Cu", "4b", 0.1275, 0.2497, 0.1253], ["Cu", "4b", 0.3757, 0.2498, 0.8743], ["Cu", "4b", 0.3757, 0.2508, 0.3744], ["Co", "2a", 0.3681, 0, 0.1157], ["Co", "2a", 0.8721, 0, 0.6159], ["O", "2a", 0.0016, 0, 0.255], ["O", "2a", 0.2515, 0, 0.4949], ["O", "2a", 0.2529, 0, 0.0001], ["O", "2a", 0.5006, 0, 0.7532], ["O", "2a", 0.5124, 0, 0.2531], ["O", "2a", 0.7514, 0, 0.9958], ["O", "2a", 0.7565, 0, 0.5103], ["O", "2a", 0.9842, 0, 0.7331], ["O", "4b", 0.0026, 0.256, 0.0013], ["O", "4b", 0.122, 0.1214, 0.7468], ["O", "4b", 0.1277, 0.1252, 0.5008], ["O", "4b", 0.1275, 0.3742, 0.9998], ["O", "4b", 0.1292, 0.1227, 0.9992], ["O", "4b", 0.1308, 0.3741, 0.7549], ["O", "4b", 0.1326, 0.1241, 0.2541], ["O", "4b", 0.133, 0.3718, 0.2564], ["O", "4b", 0.134, 0.3737, 0.5096], ["O", "4b", 0.2506, 0.2503, 0.7559], ["O", "4b", 0.2532, 0.2418, 0.2436], ["O", "4b", 0.3691, 0.3739, 0.7466], ["O", "4b", 0.3701, 0.1251, 0.4897], ["O", "4b", 0.3712, 0.3732, 0.997], ["O", "4b", 0.3709, 0.3767, 0.5002], ["O", "4b", 0.3742, 0.1252, 0.7465], ["O", "4b", 0.3759, 0.1169, 0.2365], ["O", "4b", 0.3758, 0.3737, 0.2502], ["O", "4b", 0.3786, 0.1172, 0.0041], ["O", "4b", 0.4991, 0.2553, 0.4973]], "relaxed_in": "r²SCAN", "starting_structure": "a calculated one from the Materials Project"}, "values": {"band_gap_eV": null}, "ground_state": {"method": "r²SCAN", "program": "dft", "energy_above_hull_meV_per_atom": 162, "band_gap_eV": 0.0, "magnetic_order": "ferrimagnetic"}, "notes_on_the_results": {"notes": ["HSE06 gave no result. It could not be settled whether the bands cross in HSE06.", "The remaining notes are on the crystal's structure and ground state.", "The crystal's relaxation began in space group Cm with 40 atoms in the primitive cell, and didn't keep that symmetry.", "Against the structure on which the magnetic orders were first compared, the lowest one's relaxation shifts atoms by up to 0.25 Å."]}, "run_times": {"this_property": ["HSE06 single point with band energies, 2 runs (80 atoms, 6 k-points, bands at 3 k-points, spin-polarised): 5.3 to 9.6 min each on 32 vCPUs (AMD EPYC).", "PBEsol+U single point, 6 runs (80 atoms, 4 k-points, spin-polarised): 47 s to 5.3 min each on 4 vCPUs, summing to 13 min.", "PBEsol+U search for the lowest filling of the orbitals (80 atoms, 4 k-points, spin-polarised, light settings): 3.7 min on 4 vCPUs (AMD EPYC).", "Together these used 9.1 vCPU-hours."]}}